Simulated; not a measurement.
{"reaction": "SnH3(NiPr2) → SnH3(NHiPr) + propene", "what": "Loss of an alkene from NiPr2 in (diisopropylamido)trihydridotin, in the gas", "ligands": {"NiPr2": "diisopropylamido", "NHiPr": "isopropylamido"}, "about": "Each species is calculated as one uncharged molecule in vacuum, in its lowest form found, whatever its form in a real solid, liquid or vapour. Molecules are chosen to fill series, and some have never been made.", "series": ["Loss of an alkene from NiPr2 in MH3(NiPr2), in the gas", "Loss of an alkene from X in SnH3X, in the gas", "Loss of an alkene from NiPr2 in Sn(NiPr2)Z3, in the gas"], "method": {"program": "The DFT code, in Gaussian basis sets, with all electrons and scalar relativity (X2C).", "structures": "Shapes, conformers and spins were searched with the learned potential OrbMol-v2. The lowest few of each spin were then relaxed in PBE0-D3(BJ), which also gave the harmonic vibrations. That used x2c-TZVPPall on C and H, and the energies' basis on other atoms.", "energies": "Single points on those structures, each with a search for lower electronic states, in x2c-TZVPPall (quadruple zeta from K on) with added diffuse functions, and with no counterpoise correction. Open shells are unrestricted, and so is a singlet where that lowers it. Each species has the spin that is lowest in ωB97M-V, which is the main method. ωB97M(2) is a double hybrid.", "CCSD(T)": "On restricted Hartree–Fock orbitals, in x2c-TZVPPall, plus MP2's change on going to x2c-QZVPPall with added diffuse functions. Hf to Hg instead have cc-pwCVTZ-PP and cc-pwCVQZ-PP, with core potentials. The valence is correlated, with any shells just under it, and the rest is frozen. It isn't extrapolated to a complete basis.", "thermal_terms": "An ideal gas at 1 bar, of rigid rotors with PBE0-D3(BJ)'s unscaled harmonic vibrations. The entropy of modes under about 100 cm⁻¹ is damped by Grimme's formula. Only one conformer counts, so entropies and free energies of floppy molecules are rough. All the methods share these terms, and the spin–orbit shift.", "charges_and_bond_orders": "Intrinsic charges and spin populations come from the DFT code's own form of intrinsic atomic orbitals, and bond orders are Wiberg–Mayer indices in similar orbitals.", "spin_orbit_coupling": "Its shift is that of self-consistent two-component PBE0, in a triple-zeta basis with spin–orbit core potentials on heavy atoms. A light degenerate radical has its first-order lowering instead, and a free F, Cl or Br atom has its hydride's shift plus that lowering (an atom's from the DFT code's built-in PBE atom)."}, "check_against_measurements": "This kind of step is unchecked, as the check had no such case. On 16 measured enthalpies of reductive elimination (of H2, CH4, SiH4 or a halogen, mostly from groups 13 and 14), ωB97M-V is off by a mean of 11 kJ/mol (3.7%), and passes the marks that were set beforehand.", "check_of_the_search": "Of 139 random reactions that were searched again, with 2.5 times the effort and other random starts, 0 of 263 species and 2 of 32 saddles came out over 4 kJ/mol lower. The largest fall in a barrier was 41 kJ/mol (13%). The reaction enthalpies moved by a mean of 0.1 kJ/mol (0.04%). That leaves out 1 whose repeat hadn't ended.", "products_less_reactants": {"enthalpy_at_298_K_kJ_per_mol": {"ωB97M-V": 63.2, "PBE0-D3(BJ)": 70.9, "r²SCAN-D4": 61.2, "ωB97M(2)": 64.6, "CCSD(T)": 61.3}, "agreement": "The 5 values agree on its sign. They span 10 kJ/mol, or 15% of ωB97M-V's.", "its_parts_kJ_per_mol": {"ωB97M-V electronic energy": 72.7, "spin–orbit shift": 0.0, "PBE0-D3(BJ) zero-point energy": -12.3, "heating to 298 K": 2.8}, "PBE0-D3(BJ)_entropy_at_298_K_J_per_mol_K": 192, "ωB97M-V_Gibbs_energy_at_1_bar_kJ_per_mol": {"298 K": 6, "500 K": -34, "700 K": -73}, "D3(BJ)_dispersion's_part_of_PBE0's_value_kJ_per_mol": 20.6}, "barrier": {"path": "One step, in the reactant's spin, in which a hydrogen moves from the alkyl group's second carbon to the ligand's donor atom, whose bond to that group breaks. No other mechanism was searched, and one may be faster.", "search": "It's the lowest found in 24 tries with the learned potential OrbMol-v2, refined in PBE0-D3(BJ). Only the potential's own saddle, which lies close by, was followed downhill to both sides.", "check_against_measurements": "This kind of step is unchecked, as the check had no such case. A check on 9 measured activation energies (of β-hydride elimination from alkyls of B, Al and Ga, and of the decay of SiH4, Si2H6 and GeH4) missed its marks, as only 5 gave a saddle in PBE0. With ωB97M-V added for such saddles, 9 of the same cases give one, and ωB97M-V is off by a mean of 10 kJ/mol (6.3%), and most on Si2H6, whose saddle lies under its products. Its changes between like molecules are 83% off, and too few are clear for a verdict.", "from_the_separate_reactants_to_the_saddle_without_tunnelling": {"enthalpy_at_298_K_kJ_per_mol": {"ωB97M-V": 257.0, "PBE0-D3(BJ)": 246.7, "r²SCAN-D4": 239.2, "ωB97M(2)": 257.2, "CCSD(T)": 254.6}, "agreement": "The 5 values agree on its sign. They span 18 kJ/mol, or 7% of ωB97M-V's.", "its_parts_kJ_per_mol": {"ωB97M-V electronic energy": 272.9, "spin–orbit shift": -0.1, "PBE0-D3(BJ) zero-point energy": -15.8, "heating to 298 K": -0.1}, "PBE0-D3(BJ)_entropy_at_298_K_J_per_mol_K": -1, "ωB97M-V_Gibbs_energy_at_1_bar_kJ_per_mol": {"298 K": 257, "500 K": 257, "700 K": 256}, "D3(BJ)_dispersion's_part_of_PBE0's_value_kJ_per_mol": -1.5}, "saddle_in_PBE0-D3(BJ)": {"imaginary_wavenumber_cm⁻¹": 1086, "breaking": [{"bond": "C–H", "length_Å": 1.687, "order": 0.29}, {"bond": "N–C", "length_Å": 1.586, "order": 0.83}], "forming": [{"bond": "N–H", "length_Å": 1.147, "order": 0.57}], "moving_hydrogen's_intrinsic_charge_e": 0.28, "centre's_intrinsic_charge_e": 0.75, "atoms_Å": "Sn 0.000 0.000 0.000; H 0.233 -1.689 0.012; H 1.488 0.817 -0.178; H -0.818 0.540 1.388; C 0.110 -0.574 -3.369; C -0.634 0.672 -2.933; C 0.247 1.906 -2.961; N -1.284 0.516 -1.606; C -2.683 -0.214 -1.760; C -3.534 0.985 -1.990; C -3.025 -1.004 -0.517; H 0.449 -0.466 -4.402; H -0.519 -1.463 -3.312; H 0.998 -0.746 -2.753; H -1.468 0.850 -3.620; H 1.107 1.809 -2.296; H -0.321 2.790 -2.668; H 0.629 2.064 -3.971; H -2.559 -0.892 -2.610; H -4.374 1.077 -1.304; H -1.977 1.426 -1.518; H -3.843 1.150 -3.021; H -3.151 -0.338 0.340; H -3.979 -1.506 -0.678; H -2.289 -1.775 -0.266"}}, "rates": {"method": "Transition-state theory for this one path, with no tunnelling or recrossing. It's capped where the step or its reverse would outrun the collisions of hard spheres 5 Å across. It's the forward rate alone, in the high-pressure limit, so a small molecule at a reactor's pressure can be far slower, and a surface far faster. The rates aren't checked against measurements, and an error of 10 kJ/mol changes one 8-fold at 300 °C. The methods share their entropies, whose error can be tenfold too, and isn't in the spread.", "200 °C": {"log10_of_the_rate_per_s": {"ωB97M-V": -15.4, "PBE0-D3(BJ)": -14.2, "r²SCAN-D4": -13.4, "ωB97M(2)": -15.4, "CCSD(T)": -15.1}, "spread_across_methods_in_powers_of_ten": 2.0, "in_ωB97M-V": {"set_by": "the saddle", "ΔH_kJ_per_mol": 257, "log10_of_the_prefactor_of_exp(−ΔH/RT)_per_s": 13.0}}, "300 °C": {"log10_of_the_rate_per_s": {"ωB97M-V": -10.3, "PBE0-D3(BJ)": -9.4, "r²SCAN-D4": -8.7, "ωB97M(2)": -10.3, "CCSD(T)": -10.1}, "spread_across_methods_in_powers_of_ten": 1.6, "in_ωB97M-V": {"set_by": "the saddle", "ΔH_kJ_per_mol": 257, "log10_of_the_prefactor_of_exp(−ΔH/RT)_per_s": 13.1}}, "400 °C": {"log10_of_the_rate_per_s": {"ωB97M-V": -6.7, "PBE0-D3(BJ)": -5.9, "r²SCAN-D4": -5.4, "ωB97M(2)": -6.8, "CCSD(T)": -6.6}, "spread_across_methods_in_powers_of_ten": 1.4, "in_ωB97M-V": {"set_by": "the saddle", "ΔH_kJ_per_mol": 257, "log10_of_the_prefactor_of_exp(−ΔH/RT)_per_s": 13.2}}}, "species": [{"species": "SnH3(NiPr2)", "name": "(diisopropylamido)trihydridotin", "formula": "C6H17NSn", "spin": "singlet", "starts_relaxed": {"by the learned potential": 32, "by DFT, until clearly higher": 3}, "in_PBE0-D3(BJ)": {"bonds_to_the_centre": [{"ligand": "H", "count": 2, "distances_Å": {"Sn–H": 1.706}, "bond_order": 0.95, "relaxed_force_constant_N_per_m": 221, "ligand's_intrinsic_charge_e": -0.14}, {"ligand": "H", "count": 1, "distances_Å": {"Sn–H": 1.718}, "bond_order": 0.91, "relaxed_force_constant_N_per_m": 208, "ligand's_intrinsic_charge_e": -0.16}, {"ligand": "NiPr2", "count": 1, "distances_Å": {"Sn–N": 2.036}, "bond_order": 0.83, "relaxed_force_constant_N_per_m": 260, "ligand's_intrinsic_charge_e": -0.33}], "angles_degrees": {"H–Sn–H": [109, 110], "H–Sn–N": [107, 109, 112]}, "centre's_charge_e": {"intrinsic": 0.78, "Bader": 1.6}, "dipole_moment_D": 0.71, "highest_filled_level_eV": -5.84, "orbital_gap_eV": 5.53, "zero_point_energy_kJ_per_mol": 563.6, "entropy_at_298_K_J_per_mol_K": 453, "strongest_harmonic_infrared_bands_[cm⁻¹,km/mol]": [[702, 226], [1208, 81], [1893, 169], [1939, 148], [1952, 127]], "atoms_Å": "Sn 0.000 0.000 0.000; H -1.296 -0.412 -1.030; H -0.567 0.957 1.297; H 0.724 -1.425 0.632; C 3.687 0.360 -0.751; C 2.618 1.432 -0.548; C 2.510 1.795 0.922; N 1.316 1.095 -1.102; C 1.257 1.040 -2.559; C 0.059 1.821 -3.083; C 1.274 -0.370 -3.146; H 3.841 0.147 -1.809; H 3.393 -0.571 -0.257; H 4.645 0.680 -0.333; H 2.955 2.336 -1.076; H 3.466 2.170 1.291; H 2.257 0.923 1.535; H 1.750 2.561 1.083; H 2.160 1.552 -2.914; H 0.083 2.847 -2.716; H -0.876 1.364 -2.751; H 0.047 1.837 -4.176; H 0.355 -0.906 -2.893; H 2.117 -0.949 -2.768; H 1.339 -0.340 -4.236"}}, {"species": "SnH3(NHiPr)", "name": "trihydrido(isopropylamido)tin", "formula": "C3H11NSn", "spin": "singlet", "starts_relaxed": {"by the learned potential": 24, "by DFT, until clearly higher": 3}, "in_PBE0-D3(BJ)": {"bonds_to_the_centre": [{"ligand": "H", "count": 1, "distances_Å": {"Sn–H": 1.719}, "bond_order": 0.91, "relaxed_force_constant_N_per_m": 209, "ligand's_intrinsic_charge_e": -0.17}, {"ligand": "H", "count": 2, "distances_Å": {"Sn–H": 1.707}, "bond_order": 0.93, "relaxed_force_constant_N_per_m": 220, "ligand's_intrinsic_charge_e": -0.15}, {"ligand": "NHiPr", "count": 1, "distances_Å": {"Sn–N": 2.034}, "bond_order": 0.85, "relaxed_force_constant_N_per_m": 262, "ligand's_intrinsic_charge_e": -0.36}], "angles_degrees": {"H–Sn–H": [110, 111], "H–Sn–N": [105, 109, 111]}, "centre's_charge_e": {"intrinsic": 0.82, "Bader": 1.59}, "dipole_moment_D": 0.77, "highest_filled_level_eV": -6.52, "orbital_gap_eV": 6.2, "zero_point_energy_kJ_per_mol": 341.9, "entropy_at_298_K_J_per_mol_K": 380, "strongest_harmonic_infrared_bands_[cm⁻¹,km/mol]": [[474, 68], [678, 159], [702, 161], [1897, 168], [1946, 286]], "atoms_Å": "Sn 0.000 0.000 0.000; H -0.510 0.445 1.580; H -0.310 -1.659 -0.257; H -0.761 0.960 -1.190; C 4.329 0.404 0.425; C 2.912 0.086 0.873; C 2.801 -1.358 1.325; N 1.993 0.330 -0.233; H 5.040 0.250 1.239; H 4.412 1.445 0.101; H 4.610 -0.236 -0.413; H 2.685 0.725 1.743; H 1.800 -1.591 1.701; H 3.013 -2.031 0.491; H 3.504 -1.566 2.133; H 2.161 1.243 -0.636"}}, {"species": "propene", "name": "propene", "formula": "C3H6", "smiles": "C=CC", "spin": "singlet"}], "run_times": ["search over shapes, conformers and spins, with the learned potential OrbMol-v2, 3 runs (9 to 25 atoms): 18 to 195 s each on 4 vCPUs (AMD EPYC).", "PBE0-D3(BJ) relaxations and vibrations, in the DFT code, 2 runs (16 to 25 atoms): 255 to 398 s each on 8 vCPUs (AMD EPYC).", "single points in four functionals, with PBE0's charges and bond orders, in the DFT code, 3 runs (16 to 25 atoms): 111 to 204 s each on 8 vCPUs (AMD EPYC).", "PBE0-D3(BJ) relaxations and vibrations, in the DFT code (9 atoms): 12 s on 4 vCPUs (AMD EPYC).", "single points in four functionals, with PBE0's charges and bond orders, in the DFT code (9 atoms): 27 s on 4 vCPUs (AMD EPYC).", "PBE0 single points without and with spin–orbit coupling, in the DFT code, 2 runs (25 atoms): 26 to 30 s each on 8 vCPUs (AMD EPYC).", "CCSD(T) in a triple-zeta basis, and MP2 in a quadruple-zeta one, in the DFT code, 2 runs (25 atoms): 579 to 595 s each on 32 vCPUs (AMD EPYC, Intel Xeon).", "PBE0 single points without and with spin–orbit coupling, in the DFT code, 2 runs (9 to 16 atoms): 4 to 7 s each on 4 vCPUs (AMD EPYC).", "CCSD(T) in a triple-zeta basis, and MP2 in a quadruple-zeta one, in the DFT code (16 atoms): 93 s on 16 vCPUs (AMD EPYC).", "CCSD(T) in a triple-zeta basis, and MP2 in a quadruple-zeta one, in the DFT code (9 atoms): 7 s on 8 vCPUs (AMD EPYC).", "search for the saddle point, with the learned potential OrbMol-v2 (25 atoms): 671 s on 4 vCPUs (AMD EPYC).", "PBE0-D3(BJ) saddle search and vibrations, in the DFT code (25 atoms): 179 s on 8 vCPUs (AMD EPYC)."]}